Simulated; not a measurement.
{"formula": "BaAg2SnSb2", "space_group": "P-3m1", "property": "Mössbauer parameters", "of": {"nucleus": "121Sb"}, "method": {"name": "r²SCAN+rVV10", "program": "dft", "known_error": "In our tests its isomer shifts missed 16 measured ones by 0.5 mm/s on average, and its quadrupole couplings missed 83 measured ones of various elements, three of them Sb's, by 10% in the median."}, "notes": ["The parameters are for atoms at rest. Velocities are for the γ ray of 37.13 keV. The coupling is eQVzz, for the ground level's tabulated quadrupole moment Q of −543 mb (Stone, IAEA, INDC(NDS)-0833, 2021).", "The isomer shift is against InSb, from the density at the nucleus by a straight line that is fitted to the measured shifts of 16 sites. In our tests that line put InSb itself at +0.47 mm/s, and not at zero. How well it ranks similar crystals hasn't been tested.", "Spin–orbit coupling is left out, which can move the gradients at and beside Sn and Sb. In our tests it moved some heavy elements' by next to nothing, and Bi's in Bi₂Se₃ by over half."], "structure": {"cell": {"a": 4.854, "c": 8.106}, "sites": [["Ba", "1a", 0, 0, 0], ["Ag", "2d", "1/3", "2/3", 0.3188], ["Sn", "1b", 0, 0, 0.5], ["Sb", "2d", "1/3", "2/3", 0.7364]], "relaxed_in": "r²SCAN+rVV10", "starting_structure": "a calculated one from the Open Quantum Materials Database"}, "values": {"sites": {"Sb": {"isomer_shift_mm_per_s": 0.07, "quadrupole_coupling_mm_per_s": 2.79, "Vzz_1e21_V_per_m2": -6.37, "asymmetry": 0, "Vzz_axis": "along c"}}}, "ground_state": {"method": "r²SCAN+rVV10", "program": "dft", "energy_above_hull_meV_per_atom": 95, "magnetic_order": "none"}, "notes_on_the_results": {"notes": ["By Löwdin's projections, Sb's valence shell holds 1.64 s and 3.82 p electrons, of which the p orbital along the axis of Vzz holds 1.31 electrons, and the two across it 1.25 each on average. These counts move charge from anions to cations, so they compare only between sites with like neighbours, and to about 0.03 electron. In our tests an imbalance of under 0.2 electron followed the gradient poorly. In a few test crystals an s electron was worth about −19 mm/s of shift, and a p electron +1.", "The remaining notes are on the crystal's structure and ground state.", "The crystal's relaxation began in space group P3m1 with 6 atoms in the primitive cell, and ended within 0.03 Å of the higher symmetry of space group P-3m1."]}, "run_times": {"this_property": ["r²SCAN+rVV10 single point with electric field gradients, 2 runs (6 atoms): 9 s (1,352 k-points) and 30 s (2,890 k-points) on 16 vCPUs.", "r²SCAN+rVV10 single point (6 atoms, 600 k-points): 55 s on 4 vCPUs (Intel Xeon).", "Together these used 14 vCPU-minutes."]}}